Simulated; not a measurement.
{"formula": "Ag2NiF5", "space_group": "Pbam", "property": "electric field gradients and quadrupole couplings", "method": {"name": "r²SCAN+U (U = 2.4 eV on Ni)", "program": "our DFT code", "known_error": "In our tests on 74 crystals, none a known magnet or with a U, 83 quadrupole couplings lay typically 10% from the measured ones, but small ones can be far off, and in four salts with nearly degenerate d orbitals Fe's Mössbauer splittings were mostly 1.6 to 3 times too large."}, "notes": ["The gradients are for atoms at rest. Vzz is the tensor's principal value of largest size. A coupling is the size of eQVzz/h, for the isotope's tabulated quadrupole moment Q (Stone, IAEA, INDC(NDS)-0833, 2021). A site's number counts its element's sites in the structure's order.", "The gradient at Ni is less sure than the known error says. In our repeats of gradients over 0.3 × 10²¹ V/m² that passed our other checks, our DFT code's and VASP's sizes differed by over a quarter at 17 of 48 sites of Ni and 12 of 44 of Ir, against 4% of all others.", "The gradients are those of the magnetic state, whose order, uneven filling of the orbitals or slight distortion can give a site a gradient or an asymmetry that the structure's symmetry forbids. Where it makes a site's atoms differ, the largest is given. An NQR line leaves out the hyperfine field of that order, which would split it.", "The remaining notes are on the crystal's structure and ground state.", "r²SCAN+U can choose the wrong magnetic order, or give one to a crystal that really has none."], "caution": "Some of these results are doubtful; see the notes after them.", "structure": {"cell": {"a": 6.487, "b": 9.491, "c": 3.138}, "sites": [["Ag", "4g", -0.0141, 0.3265, 0], ["Ni", "2b", 0, 0, 0.5], ["F", "2d", 0, 0.5, 0.5], ["F", "4g", 0.1572, 0.9193, 0], ["F", "4h", 0.1558, 0.1828, 0.5]], "relaxed_in": "r²SCAN+U (U = 2.4 eV on Ni)", "starting_structure": "a calculated one from the Alexandria database"}, "values": {"sites": {"Ag": {"Vzz_1e21_V_per_m2": -11.6, "asymmetry": 0.2}, "Ni": {"Vzz_1e21_V_per_m2": 0.66, "asymmetry": 0.8, "Vzz_axis": "at 85° to its shortest bond (to F)", "isotope": "61Ni", "quadrupole_coupling_size_MHz": 2.59, "highest_NQR_line_MHz": 1.43}, "F1": {"Vzz_1e21_V_per_m2": -13.2, "asymmetry": 0.06}, "F2": {"Vzz_1e21_V_per_m2": -4.63, "asymmetry": 0.64}, "F3": {"Vzz_1e21_V_per_m2": -2.15, "asymmetry": 0.94}}}, "ground_state": {"method": "r²SCAN+U", "program": "our DFT code", "energy_above_hull_meV_per_atom": 36, "magnetic_order": "ferromagnetic"}, "notes_on_the_results": {"notes": ["By Löwdin's projections, Ni's d orbitals hold 8.18 electrons, and dxy + dx²−y² − (dxz + dyz)/2 − dz² is −0.06, with z along the axis of Vzz. These counts move charge from anions to cations, so they compare only between sites with like neighbours, and to about 0.03 electron. A positive imbalance makes Vzz more positive, but uneven p orbitals, which aren't counted, often outweigh it.", "At Ag, F1, F2 and F3, a coarser mesh of k-points may change the gradient by up to a quarter, or by 0.04 × 10²¹ V/m² where it is small.", "Where the asymmetry is near 1, Vzz's sign and axis say little.", "The remaining notes are on the crystal's structure and ground state.", "The electrons with a U may settle in several states, and this is the lowest that a search found in this cell.", "The crystal comes out as a metal with its U, which suits insulators: a U favours moments, and an order of charges or orbitals that would open a gap can be missed."]}, "run_times": {"this_property": ["Our DFT code, r²SCAN+U single point with electric field gradients, 2 runs (16 atoms, spin-polarised): 67 s (468 k-points) and 76 s (980 k-points) on 16 vCPUs (AMD EPYC).", "Our DFT code, r²SCAN+U single point (16 atoms, 480 k-points, spin-polarised): 49 s on 16 vCPUs (AMD EPYC).", "Together these used 51 vCPU-minutes."]}}